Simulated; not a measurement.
{"formula": "BaInGaF6", "space_group": "P3m1", "property": "surface energy and band edges", "of": {"face": "(1 1 -2 2)", "terminations": ["F, with half a plane of F at 0.70 Å and GaF at 0.85 Å beneath it as cut", "half a plane of F, with InF at 0.90 Å beneath it as cut"]}, "method": {"name": "r²SCAN on a slab, with HSE06 for the band edges that are marked so", "program": "dft", "known_error": "In our tests on ten faces, ionisation energies were on average 0.4 eV off in HSE06 and 0.8 in r²SCAN, and up to 1.1 and 1.7 too low (MgO), and seven faces' affinities 0.3 and 0.4 eV off on average, and up to 0.9 and 1.2; the surface energy is untested."}, "notes": ["The band edges are the crystal's own, and leave out the face's states in the gap, which either side may hold.", "The cut isn't flat, but goes round some atoms.", "The slab's two sides differ, so its energy and stress are their means, and any pair of numbers is in the order of the terminations.", "The slab is bare and stoichiometric. A learned potential (PET-OMat) chose its cut and starting positions, from which r²SCAN relaxed it, with its middle held. A reconstruction may have been missed.", "The remaining notes are on the crystal's structure and ground state.", "The gap of a halide in r²SCAN is typically 25 to 35% too narrow, by our tests."], "caution": "Some of these results are doubtful; see the notes after them.", "structure": {"cell": {"a": 5.736, "c": 4.709}, "sites": [["Ba", "1a", 0, 0, 0], ["In", "1b", "1/3", "2/3", 0.4682], ["Ga", "1c", "2/3", "1/3", 0.6732], ["F", "3d", 0.5093, 0.4907, 0.9032], ["F", "3d", 0.8302, 0.1698, 0.4653]], "relaxed_in": "r²SCAN", "starting_structure": "a calculated one from the Alexandria database", "slab": {"atoms": 81, "thickness_A": 16.4, "surface_cell": {"a": 7.42, "b": 9.93, "gamma": 90.0}}}, "values": {"mean_surface_energy_J_per_m2": 0.32, "ionisation_energy_eV": [5.42, 5.71], "electron_affinity_eV": [1.27, 1.56], "ionisation_energy_hse06_eV": [5.83, 6.02], "electron_affinity_hse06_eV": [1.02, 1.21], "empty_surface_states_below_conduction_bottom_eV": 0.59, "mean_tensile_surface_stress_averaged_over_directions_N_per_m": 0.9, "outer_atoms_move_out_from_slab_middle_A": [{"F": -0.11}, {"F": -0.03}]}, "ground_state": {"method": "r²SCAN", "program": "dft", "energy_above_hull_meV_per_atom": 43, "magnetic_order": "none"}, "notes_on_the_results": {"notes": ["Those differ slightly, which adds to the error of any difference between the runs, and can by itself fail a check.", "Relaxing moves In atoms by up to 1.4 Å, so the values are of a face that has rearranged, and may no longer end as it was cut.", "The cut breaks 13.6 Ba–F (2.76 to 3.03 Å), 6.8 In–F (2.69 to 2.87 Å) and 1.4 Ga–F (1.90 Å) bonds per nm², besides 6.8 In–F (3.18 Å) contacts, for the two new faces together.", "Another cut of this face, which the learned potential puts about as low or lower, wasn't calculated to the end or failed a check."]}, "run_times": {"this_property": ["The learned potential PET-OMat, first guess at the structure, which DFT may not use (9 atoms): 11 s on 4 vCPUs (Intel Xeon).", "The learned potential PET-OMat, screening and relaxations of candidate slabs, 6 runs (at most 128 atoms): from 83 s (1 face) to 5.8 min (12 faces) on 16 vCPUs (Intel Xeon), summing to 13 min.", "r²SCAN single point, 18 runs: from 7 s (9 atoms, 1,400 k-points) to 3.3 min (72 atoms, 50 k-points, cell with vacuum) on 16 vCPUs, summing to 14 min.", "r²SCAN single point, 7 runs: from 7 s (9 atoms, 96 k-points) to 41 s (45 atoms, 16 k-points, cell with vacuum) on 4 vCPUs, summing to 92 s.", "r²SCAN single point, 2 runs (45 atoms, cell with vacuum): 65 s (20 k-points) and 3.5 min (120 k-points) on 16 vCPUs (AMD EPYC).", "r²SCAN relaxation in a fixed cell, 4 runs (6 k-points, cell with vacuum): from 43 s (54 atoms, 6 steps) to 2.1 min (81 atoms, 10 steps) on 16 vCPUs (AMD EPYC), summing to 4.7 min.", "r²SCAN single point with band energies, 2 runs (81 atoms, 9 k-points, bands at 17 k-points, cell with vacuum): 2.1 to 2.3 min each on 16 vCPUs (AMD EPYC).", "r²SCAN single point with band energies, 2 runs (9 atoms, bands at 1 k-point): 5 s (48 k-points) and 5 s (80 k-points) on 4 vCPUs (AMD EPYC).", "HSE06 single point (9 atoms, 48 k-points): 9 s on 16 vCPUs (AMD EPYC).", "HSE06 single point (54 atoms, 4 k-points, cell with vacuum): 54 s on 16 vCPUs (AMD EPYC).", "Together these used 11 vCPU-hours.", "These runs were for 8 cuts of its faces together."]}}